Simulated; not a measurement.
{"formula": "Hf4SiC2P", "space_group": "P-6m2", "property": "plasma frequency and Fermi velocity", "method": {"name": "r²SCAN", "program": "The DFT code and BoltzTraP2 26.3.1", "known_error": "In our tests on 28 metals, its plasma frequencies missed the measured ones by 13% in the median and were mostly too high, most of all in the magnets Fe and FeSn, at 1.7 and 2.6 times the measured."}, "notes": ["BoltzTraP2 interpolated the bands from 176 irreducible k-points. The sums over the Fermi surface are at 300 K, without spin–orbit coupling. The plasma frequency is Drude's, unscreened. All electrons are taken to have one mean free path λ, which isn't calculated. Correlations that make electrons heavier are left out."], "structure": {"cell": {"a": 3.354, "c": 12.594}, "sites": [["Hf", "2g", 0, 0, 0.3605], ["Hf", "2h", "1/3", "2/3", 0.1607], ["Si", "1a", 0, 0, 0], ["C", "2i", "2/3", "1/3", 0.2596], ["P", "1d", "1/3", "2/3", 0.5]], "relaxed_in": "r²SCAN", "starting_structure": "a calculated one from the Open Quantum Materials Database"}, "values": {"plasma_frequency_eV": 3.39, "rms_fermi_velocity_1e5_m_per_s": 4.55, "resistivity_times_mean_free_path_1e-16_ohm_m2": 20.9, "lowest_plasma_frequency_eV": 1.99, "highest_plasma_frequency_eV": 3.91, "resistivity_times_mean_free_path_along_best_axis_1e-16_ohm_m2": 16.4, "resistivity_times_mean_free_path_along_worst_axis_1e-16_ohm_m2": 45.8}, "ground_state": {"method": "r²SCAN", "program": "dft", "energy_above_hull_meV_per_atom": 81, "magnetic_order": "none"}, "notes_on_the_results": {"notes": ["The plasma frequency is 3.91 eV in the ab plane and 1.99 along c, with a root mean square of 3.39. On their own k-mesh, these sums have 0.33 states per eV and atom at the Fermi level.", "The resistivity times λ is 16.4 × 10⁻¹⁶ Ω m² in the ab plane and 45.8 along c, with a harmonic mean of 20.9."]}, "run_times": {"this_property": ["r²SCAN single point with band energies, 2 runs (8 atoms, 576 k-points): 26 s (bands at 72 k-points) and 37 s (bands at 176 k-points) on 4 vCPUs (AMD EPYC).", "r²SCAN single point with band energies (8 atoms, 576 k-points, bands at 320 k-points): 17 s on 16 vCPUs (AMD EPYC).", "BoltzTraP2, band interpolation and Boltzmann transport, 2 runs (8 atoms, 6 bands): 5 s (72 irreducible k-points) and 5 s (176 irreducible k-points) on 4 vCPUs (AMD EPYC).", "Together these used 9.4 vCPU-minutes."]}}